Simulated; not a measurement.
{"formula": "Sr2Rh2Zn3", "space_group": "C2/m", "property": "relaxed structure and formation energy", "method": {"name": "r²SCAN", "program": "dft", "known_error": "On alloys and other crystals with few anions or none in our tests, it missed measured formation enthalpies by 0.05 eV per atom and volumes by 1.5% on average. Its competing phases and elements may have used any of our builds. Put on one zero, their energies agreed within 0.13 meV per atom in nine of ten, but about one magnetic run in fifty ended in another state."}, "notes": ["A learned potential took the relaxation's first steps, and DFT finished it. No distortion of lower symmetry was looked for, except any that an order of spins or orbitals brings, so the crystal may be unstable against one.", "The hull is built from a list of measured and predicted phases of these elements, in the same method. Most of those were relaxed by a learned potential and then loosely by DFT, which in a few left the potential's cell as it was.", "In our tests the cohesive energies of 22 transition metals missed by 0.4 eV per atom on average, and a compound carries its elements' errors in proportion.", "The states at the Fermi level are averaged over about 0.1 eV.", "A label such as Zn1 counts that element's sites, in the structure's order.", "The formation energy is relative to fcc Sr (ferromagnetic in r²SCAN, unlike the real metal; the moments lower that metal by about 8 meV per Sr atom), fcc Rh and hcp Zn.", "Our list of phases has no other structure of this formula, so none was compared."], "structure": {"cell": {"a": 10.943, "b": 4.163, "c": 7.427, "beta": 119.15}, "sites": [["Sr", "4i", 0.3676, 0, 0.2312], ["Rh", "4i", 0.367, 0, 0.802], ["Zn", "2a", 0, 0, 0], ["Zn", "4i", 0.1661, 0, 0.4251]], "relaxed_in": "r²SCAN", "before_relaxation": {"source": "a calculated one from the Alexandria database", "space_group": "C2/m", "cell": {"a": 11.011, "b": 4.196, "c": 7.449, "beta": 118.37}, "sites": [["Sr", "4i", 0.3658, 0, 0.231], ["Rh", "4i", 0.3665, 0, 0.8007], ["Zn", "2a", 0, 0, 0], ["Zn", "4i", 0.1614, 0, 0.4275]]}}, "values": {"formation_energy_eV_per_atom": -0.418, "energy_above_hull_meV_per_atom": 2, "cohesive_energy_eV_per_atom": 3.12, "band_gap_eV": 0.0, "states_at_fermi_level_per_eV_per_atom": 0.44, "unenhanced_sommerfeld_coefficient_mJ_per_K2_per_mol_of_atoms": 1.03, "density_g_per_cm3": 6.49, "volume_Å3_per_atom": 21.1, "magnetic_order": "none", "dimensions_of_bonding": 3, "is_polar": false, "nearest_neighbours_Å": {"Rh–Zn": 2.56, "Sr–Rh": 3.03}, "neighbours": {"Sr": "4 Rh (1 at 3.03, 1 at 3.18 and 2 at 3.22 Å), 8 Zn at 3.17 to 3.53 Å and 3 Sr (1 at 3.62 and 2 at 3.76 Å)", "Rh": "5 Zn (2 at 2.56, 1 at 2.58 and 2 at 2.59 Å), 1 Rh at 2.96 Å and 4 Sr (1 at 3.03, 1 at 3.18 and 2 at 3.22 Å)", "Zn1": "4 Rh at 2.56 Å, 2 Zn at 2.77 Å and 6 Sr (4 at 3.44 and 2 at 3.52 Å) [icosahedron]", "Zn2": "3 Rh (1 at 2.58 and 2 at 2.59 Å), 3 Zn (2 at 2.64 and 1 at 2.77 Å) and 5 Sr (1 at 3.17, 2 at 3.45 and 2 at 3.53 Å)"}, "lowest_mixture_of_other_formulas": [{"formula": "SrRh2Zn3", "space_group": "Cmcm", "share_of_atoms": 0.429, "formation_energy_eV_per_atom": -0.454, "structure_is_from": "Alexandria"}, {"formula": "Sr2RhZn", "space_group": "R3m", "share_of_atoms": 0.286, "formation_energy_eV_per_atom": -0.373, "structure_is_from": "Alexandria"}, {"formula": "SrRhZn2", "space_group": "Pnma", "share_of_atoms": 0.286, "formation_energy_eV_per_atom": -0.416, "structure_is_from": "Alexandria"}], "energy_above_that_mixture_meV_per_atom": 2}, "notes_on_the_results": {"notes": ["The relaxed crystal is itself among the listed phases, one from Alexandria.", "No lower state came from starting with parallel or opposed spins."]}, "run_times": {"relaxation_and_ground_state": ["The learned potential PET-MAD, first guess at the structure, which DFT may not use (7 atoms): 16 s on 4 vCPUs (AMD EPYC).", "r²SCAN single point, 7 runs (7 atoms): from 9 s (240 k-points, light settings) to 27 s (240 k-points, spin-polarised, light settings) on 4 vCPUs (AMD EPYC), summing to 1.9 min.", "r²SCAN single point, 5 runs: from 10 s (7 atoms, 672 k-points) to 14 s (14 atoms, 120 k-points, spin-polarised, light settings) on 16 vCPUs (AMD EPYC), summing to 58 s.", "r²SCAN relaxation (7 atoms, 288 k-points, 6 steps): 13 s on 16 vCPUs (AMD EPYC).", "r²SCAN single point with band energies (7 atoms, 288 k-points, bands at 386 k-points): 12 s on 16 vCPUs (AMD EPYC).", "Together these used 31 vCPU-minutes."]}}